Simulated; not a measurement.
{"formula": "Mo2BC", "space_group": "Cmcm", "property": "relaxed structure and ground state", "method": {"name": "rev-vdW-DF2", "program": "VASP 6.6.1", "in_general": "The crystal is relaxed with density functional theory in VASP, a plane-wave PAW code, using rev-vdW-DF2, a nonlocal van der Waals functional, with spin. DFT starts from a learned potential's guess (PET-MAD or PET-OMat) where that lies near the starting structure, and from the starting structure too where the guess goes far. A few collinear magnetic orders are tried wherever a moment survives, and the relaxation keeps the starting symmetry unless such an order lowers it. All this is at 0 K, for perfectly ordered crystals, without zero-point energy, spin–orbit coupling or a Hubbard U. VASP gives the energies, forces and stresses, and our own optimiser moves the atoms and the cell, with the stress corrected for the finite cutoff."}, "structure": {"cell": {"a": 3.095, "b": 17.459, "c": 3.064}, "sites": [["Mo", "4c", 0, 0.0721, 0.25], ["Mo", "4c", 0, 0.315, 0.25], ["B", "4c", 0, 0.4718, 0.25], ["C", "4c", 0, 0.1915, 0.25]], "relaxed_in": "rev-vdW-DF2", "starting_structure": "a calculated one from the Materials Project", "before_relaxation": {"space_group": "Cmcm", "cell": {"a": 3.115, "b": 17.541, "c": 3.077}, "sites": [["Mo", "4c", 0, 0.0719, 0.25], ["Mo", "4c", 0, 0.3145, 0.25], ["B", "4c", 0, 0.4721, 0.25], ["C", "4c", 0, 0.1912, 0.25]]}}, "values": {"volume_Å3_per_atom": 10.35, "density_g_per_cm3": 8.62, "formation_energy_eV_per_atom": -0.302, "band_gap_eV": 0.0, "magnetic_order": "none"}, "notes_on_the_results": {"notes": ["Relaxed Mo₂BC: space group Cmcm, 8 atoms in the primitive cell, 10.35 Å³ per atom, 8.62 g/cm³", "Neighbours: Mo1 has 1 C at 2.09 Å, 6 B (4 at 2.31 and 2 at 2.34 Å) and 10 Mo at 2.94 to 3.09 Å. Mo2 has 5 C (1 at 2.15 and 4 at 2.18 Å), 1 B at 2.74 Å and 12 Mo at 2.94 to 3.14 Å [MoC₅B octahedron, uneven bonds]. B has 2 B at 1.82 Å (115° apart) and 7 Mo (4 at 2.31, 2 at 2.34 and 1 at 2.74 Å). C has 6 Mo (1 at 2.09, 1 at 2.15 and 4 at 2.18 Å).", "Formation energy: −0.302 eV per atom, from bcc Mo (space group Im-3m), α-rhombohedral B (space group R-3m) and graphite (space group P6_3/mmc).", "Magnetism: no moments. No lower state came from starting with parallel spins.", "Band gap (rev-vdW-DF2): none, so it is a metal. The density of states at the Fermi level, averaged over about 0.1 eV, is 0.37 per eV per atom."]}, "run_times": {"this_calculation": ["VASP, rev-vdW-DF2 single point, 4 runs (8 atoms): from 37 s (60 k-points, spin-polarised, light settings) to 64 s (280 k-points, spin-polarised, light settings) on 16 vCPUs (AMD EPYC), summing to 3.3 min.", "The learned potential PET-OMat, finite-difference Hessian to precondition DFT's relaxation, 2 runs (8 atoms): 9 to 10 s each on 4 vCPUs (AMD EPYC).", "VASP, rev-vdW-DF2 relaxation, 2 runs (8 atoms): 3.7 min (640 k-points, 3 steps) and 4.0 min (240 k-points, 5 steps) on 16 vCPUs (AMD EPYC).", "VASP, rev-vdW-DF2 single point with band energies (8 atoms, 640 k-points, bands at 264 k-points): 1.8 min on 16 vCPUs (AMD EPYC).", "Together these used 3.5 vCPU-hours."]}}